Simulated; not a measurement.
{"formula": "Sc3MgO", "space_group": "Cm", "property": "magnetic moments under pressure", "method": {"name": "r²SCAN, from cells of slightly less and more volume with the shape and atoms relaxed, at 0 K", "program": "dft", "known_error": "In our tests of r²SCAN on three strongly magnetic metals, the net moment's fall with pressure was within 12% of the measured one in two of them, but three times too small in YFe₂, and in 29 crystals whose d ln m/d ln V was 1 or more, another meta-GGA found no magnetic order in half, and typically differed by a factor of two in the rest."}, "caution": "The crystal's structure or ground state is in some doubt; see the notes after the results.", "structure": {"cell": {"a": 10.578, "b": 6.518, "c": 7.735, "beta": 132.57}, "sites": [["Sc", "2a", 0, 0, 0], ["Sc", "2a", 0.0794, 0, 0.6494], ["Sc", "4b", 0.2336, 0.2527, 0.4835], ["Sc", "4b", 0.3357, 0.2528, 0.1648], ["Mg", "2a", 0.5037, 0, 0.9944], ["Mg", "2a", 0.5735, 0, 0.6536], ["O", "2a", 0.0336, 0, 0.3238], ["O", "2a", 0.1865, 0, 0.9856]], "relaxed_in": "r²SCAN", "starting_structure": "a calculated one from the Alexandria database"}, "values": {"log_moment_slope_with_log_volume": -0.49, "hydrostatic_bulk_modulus_GPa": 73.5}, "ground_state": {"method": "r²SCAN", "program": "dft", "energy_above_hull_meV_per_atom": 56, "magnetic_order": "ferromagnetic", "kind_of_order_is_decided_in_this_method": false}, "notes_on_the_results": {"notes": ["With 2% less and more volume (steps of 0.02 in ln V), and the shape and atoms relaxed, in the same magnetic order, the pressure changes by +1.53 and −1.41 GPa, which is a bulk modulus of 73.5 GPa. Each 1% of volume changes a by 0.37%, b by 0.35% and c by 0.29%, and the angles too.", "The integral of the spin density's size, which is 0.18 μB per atom, changes by +0.98% when squeezed and by −0.96% when stretched, so d ln m/d ln V is −0.49. The net moment changes by +0.006 and −0.005 μB per formula unit.", "The remaining notes are on the crystal's structure and ground state.", "The crystal lies 56 meV per atom above another structure of this formula, one from OQMD in space group Pm-3m.", "The magnetic order is undecided, since the lowest states are too close to rank with confidence. DFT often gives a metal weak moments that the real one lacks, so this one's may not be real."]}, "run_times": {"this_property": ["r²SCAN relaxation in a fixed cell, 7 runs (10 atoms, 504 k-points, spin-polarised): from 1.9 min (3 steps) to 6.0 min (4 steps) on 16 vCPUs, summing to 24 min."]}}